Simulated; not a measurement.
{"formula": "Mn2Pd5Ge", "space_group": "Pbam", "property": "electric field gradients and quadrupole couplings", "method": {"name": "r²SCAN", "program": "our DFT code", "known_error": "In our tests on 74 crystals, none a known magnet or with a U, 83 quadrupole couplings lay typically 10% from the measured ones, but small ones can be far off, and in four salts with nearly degenerate d orbitals Fe's Mössbauer splittings were mostly 1.6 to 3 times too large."}, "notes": ["The gradients are for atoms at rest. Vzz is the tensor's principal value of largest size. A coupling is the size of eQVzz/h, for the isotope's tabulated quadrupole moment Q (Stone, IAEA, INDC(NDS)-0833, 2021). A site's number counts its element's sites in the structure's order.", "The gradients are those of the magnetic state, whose order, uneven filling of the orbitals or slight distortion can give a site a gradient or an asymmetry that the structure's symmetry forbids. Where it makes a site's atoms differ, the largest is given. An NQR line leaves out the hyperfine field of that order, which would split it.", "The remaining notes are on the crystal's structure and ground state.", "r²SCAN can give a metal moments that are too large, or that the real one lacks, and can choose the wrong order."], "caution": "Some of these results are doubtful; see the notes after them.", "structure": {"cell": {"a": 5.443, "b": 10.662, "c": 4.084}, "sites": [["Mn", "4g", 0.1759, 0.1413, 0], ["Pd", "2b", 0, 0, 0.5], ["Pd", "4g", 0.1862, 0.394, 0], ["Pd", "4h", 0.0705, 0.7393, 0.5], ["Ge", "2d", 0, 0.5, 0.5]], "relaxed_in": "r²SCAN", "starting_structure": "a calculated one from the Alexandria database"}, "values": {"sites": {"Mn": {"Vzz_1e21_V_per_m2": 0.96, "asymmetry": 0.97, "Vzz_axis": "at 82° to its shortest bond (to Pd)", "isotope": "55Mn", "quadrupole_coupling_size_MHz": 7.64, "highest_NQR_line_MHz": 2.03}, "Pd1": {"Vzz_1e21_V_per_m2": 4.61, "asymmetry": 0.95, "isotope": "105Pd", "quadrupole_coupling_size_MHz": 73.6, "highest_NQR_line_MHz": 19.6}, "Pd2": {"Vzz_1e21_V_per_m2": 1.34, "asymmetry": 0.29, "isotope": "105Pd", "quadrupole_coupling_size_MHz": 21.4, "highest_NQR_line_MHz": 6.31}, "Pd3": {"Vzz_1e21_V_per_m2": -3.93, "asymmetry": 0.15, "isotope": "105Pd", "quadrupole_coupling_size_MHz": 62.8, "highest_NQR_line_MHz": 18.8}, "Ge": {"Vzz_1e21_V_per_m2": 5.51, "asymmetry": 0.09, "isotope": "73Ge", "quadrupole_coupling_size_MHz": 26.1, "highest_NQR_line_MHz": 4.35}}}, "ground_state": {"method": "r²SCAN", "program": "our DFT code", "energy_above_hull_meV_per_atom": 0, "magnetic_order": "antiferromagnetic"}, "notes_on_the_results": {"notes": ["By Löwdin's projections, Mn's d orbitals hold 5.42 electrons, and dxy + dx²−y² − (dxz + dyz)/2 − dz² is +0.01, with z along the axis of Vzz. These counts move charge from anions to cations, so they compare only between sites with like neighbours, and to about 0.03 electron. A positive imbalance makes Vzz more positive, but uneven p orbitals, which aren't counted, often outweigh it.", "The gradient at Pd1, Pd2 and Pd3 is what is left of large parts that cancel. In our repeats of gradients over 0.3 × 10²¹ V/m² that passed our other checks, our DFT code's and VASP's sizes differed by over a quarter at 3 of 36 sites of Pd and 12 of 55 of Pt.", "At Pd1, Pd2, Pd3 and Ge, a coarser mesh of k-points may change the gradient by up to a quarter, or by 0.04 × 10²¹ V/m² where it is small.", "Where the asymmetry is near 1, Vzz's sign and axis say little."]}, "run_times": {"this_property": ["Our DFT code, r²SCAN single point with electric field gradients, 2 runs (16 atoms, spin-polarised): 91 s (378 k-points) and 3.6 min (780 k-points) on 16 vCPUs.", "Our DFT code, r²SCAN single point (16 atoms, 378 k-points, spin-polarised): 1.8 min on 16 vCPUs (AMD EPYC).", "Together these used 1.9 vCPU-hours."]}}